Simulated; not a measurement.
{"formula": "Sr2Zn2O2SeS", "space_group": "P3m1", "property": "point defect", "of": {"defect": "Al on Zn's site", "site": ["Zn", "1c", "2/3", "1/3", 0.7754]}, "method": {"name": "r²SCAN supercell at one k-point, searched from several starting structures in PBEsol, corrected for its size, and set against HSE06's band edges", "program": "VASP 6.6.1, with our DFT code for the band edges and the permittivity, and pydefect 0.10.1 for the correction"}, "notes": ["Charges from +1 to −1 were calculated, in a supercell of 56 atoms whose images lie 10.5 Å apart. There, at one mean-value k-point, away from Γ, VASP relaxed eleven defect structures with PBEsol, and then, with r²SCAN, the best at each charge that the defect held. A relaxation stops, often at its first step in the second functional, once it is predicted to gain under 4 meV more in the first or 8 meV in the second, and that gain is counted. One that runs out of steps may have up to 50 meV left. The size correction (after Kumagai and Oba) uses a static permittivity of 9.2 to 10.9 by axis. Of two sites it is on the one that is lowest at a charge of +1, by 0.00 eV in PBEsol. Its other charges were started only there, and on another site its levels may differ.", "O₂ is taken as no richer than at 1000 K and 1 bar, and all else is at 0 K.", "The remaining notes are on the crystal's structure and ground state.", "The gap in r²SCAN is typically 20 to 30% too narrow, by our tests."], "caution": "Some of these results are doubtful; see the notes after them.", "values": {"host_band_gap_eV": 3.1, "stable_charges": [1, 0], "transition_levels": [{"charges": "+1/0", "above_valence_band_eV": 3.06, "below_conduction_band_eV": 0.03, "kind": "shallow donor"}], "formation_energy_with_fermi_level_at_valence_band_top_eV": {"+1": 0.51, "0": 3.57, "-1": 7.4}, "formation_energy_with_fermi_level_in_mid_gap_eV": 2.06, "growth_for_these_energies": {"favours_the_defect": "most", "chemical_potentials_from_elements_at_0_K_eV": {"Al": -3.6, "Zn": 0.0}, "in_equilibrium_with": ["solid ZnO from the Materials Project", "solid SrZnOS from OQMD", "solid ZnS from the Materials Project", "solid Sr₄Zn₅₁ from the Materials Project", "solid Sr₃ZnAl₄O₁₀ (structure by analogy)"]}}, "structure": {"cell": {"a": 3.968, "c": 11.684}, "sites": [["Sr", "1a", 0, 0, 0], ["Sr", "1b", "1/3", "2/3", 0.4887], ["Zn", "1c", "2/3", "1/3", 0.2643], ["Zn", "1c", "2/3", "1/3", 0.7754], ["O", "1c", "2/3", "1/3", 0.4257], ["O", "1c", "2/3", "1/3", 0.9369], ["Se", "1a", 0, 0, 0.6931], ["S", "1b", "1/3", "2/3", 0.1945]], "relaxed_in": "r²SCAN", "starting_structure": "a calculated one from the Open Quantum Materials Database"}, "ground_state": {"method": "r²SCAN", "program": "our DFT code", "energy_above_hull_meV_per_atom": 3, "magnetic_order": "none"}, "notes_on_the_results": {"notes": ["Aligned by the mean electrostatic potential, HSE06's valence-band top lies 0.39 eV below r²SCAN's, and its conduction-band bottom 0.18 eV above r²SCAN's, whose gap is 2.53 eV with the supercell's settings. Unless it is said below, a deep level stays put while those edges move, so its depth changes by that edge's shift.", "The level (+1/0) is shallow: no deeper state of its electron was found by a search that began in PBEsol, and a hydrogen-like model with a calculated band mass of 0.27 free-electron masses binds it by roughly 0.034 eV. No negative state was found to be stable in the gap (though the crossing (+1/−1) lies only 0.35 eV inside the conduction band).", "At a charge of +1, it has 1 O at 1.72 Å and 3 Se at 2.41 Å, where Zn had 1 O at 1.89 Å and 3 Se at 2.48 Å.", "At a charge of −1 it or the atoms near it can rearrange, but the best such structure that was found misses being stable by 0.73 eV where it comes nearest: it has 1 O at 1.75 Å and 2 Se at 2.47 Å, where Zn had 1 O at 1.89 Å and 3 Se at 2.48 Å (of which 1 Se is now 2.88 Å away), and lies 0.6 Å off the site, and one Zn atom has moved 1.3 Å towards the defect's site.", "These energies put the crystal 3 meV per atom above its competing phases of other formulas, which is within the functional's error, so it is taken as level with them, which narrows the chemical potentials' range or fixes them.", "At a charge of −1 the extra electrons spread widely from each of the search's usual starting structures that settled in PBEsol, whose conduction band lies too low. So three distorted starting structures were relaxed again at a k-point where that band lies 0.79 eV higher. The lowest structure that kept those electrons localised was relaxed in r²SCAN at the usual k-point, and kept them there too.", "Only the nearest neighbours are listed, so longer bonds may be left out. HSE06 often makes so wide a gap too narrow, by a few tenths of an eV or, in the widest, by over 2 eV, so levels may lie further from one edge or both than is given, and one just inside the true gap may be missed. The edges' error also passes into the formation energies of charged states, and of those with a shallow or localised carrier."], "on_the_method": {"known_error": "Twenty donors' levels were 0.15 eV from measured ones on average, but the seven deeper than 0.1 eV were 0.4 off and the worst 1.4; formation energies were 0.5 eV off for Schottky and Frenkel pairs, nearly all in halides, and a like calculation of neutral oxygen vacancies was 0.8 eV off."}}, "run_times": {"this_property": ["Our DFT code, r²SCAN single point (8 atoms, 72 k-points): 7 s on 4 vCPUs (AMD EPYC).", "Our DFT code, HSE06 single point (8 atoms, 72 k-points): 36 s on 16 vCPUs (AMD EPYC).", "Our DFT code, r²SCAN single point with band energies (8 atoms, 144 k-points, bands at 4 k-points): 7 s on 4 vCPUs (AMD EPYC).", "Our DFT code, r²SCAN DFPT Γ-point phonons, permittivity and Born charges with their ground state (8 atoms, 144 k-points, further k-points of its own for the field's response): 40 s on 16 vCPUs (AMD EPYC).", "pydefect, finite-size charge corrections, 11 runs: 2 to 3 s each on 4 vCPUs (AMD EPYC), summing to 23 s.", "Its runs, timed or not, include those on the perfect crystal, and any on an element, but not those behind its hull of competing phases."]}}